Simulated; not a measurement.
{"formula": "AcCoTcO6", "space_group": "P312", "property": "refractive index and optical absorption", "method": {"name": "r²SCAN+U by independent particles, moved to HSE06's gap, without excitons, local fields, phonons or spin–orbit coupling", "program": "dft", "known_error": "In our test on pyrite, in which so large a shift was set by d levels, this method put the edge of absorption over 1 eV too high."}, "notes": ["Spin–orbit coupling, which is left out, may change the gap and this spectrum.", "The onsets share the error of HSE06's gap. In our one test on a magnet of a 4d or 5d metal HSE06's gap was about 2 eV wider than the measured one, and in 44 magnetic insulators of 3d metals it missed by 0.7 eV on average.", "The remaining notes are on the crystal's structure and ground state.", "r²SCAN+U can choose the wrong magnetic order, or give one to a crystal that really has none."], "caution": "Some of these results are doubtful; see the notes after them.", "structure": {"cell": {"a": 5.083, "c": 5.288}, "sites": [["Co", "1a", 0, 0, 0], ["Ac", "1d", "1/3", "2/3", 0.5], ["Tc", "1e", "2/3", "1/3", 0], ["O", "6l", 0.3307, 0.0541, 0.7981]], "relaxed_in": "r²SCAN+U (U = 2.3 eV on Co)", "starting_structure": "a calculated one from the Alexandria database"}, "values": {"refractive_index_at_long_wavelengths": 2.44, "electronic_permittivity": 5.97, "refractive_index_at_589_nm": 2.64, "refractive_index_at_589_nm_by_polarisation": {"across c": 2.71, "along c": 2.49}, "birefringence_at_long_wavelengths": 0.161, "birefringence_at_589_nm": 0.275, "abbe_number": null, "onset_of_direct_absorption_at_1_per_μm_eV": 1.94, "onset_above_band_gap_eV": 0.09, "onset_of_direct_absorption_at_10_per_μm_eV": 2.97, "direct_absorption_at_589_nm_per_μm": 2.4, "efficiency_of_an_ideal_solar_cell_0.5_μm_thick_by_direct_absorption_percent": 18.5}, "ground_state": {"method": "r²SCAN+U", "program": "dft", "energy_above_hull_meV_per_atom": 55, "magnetic_order": "antiferromagnetic"}, "notes_on_the_results": {"notes": ["The shift to HSE06's gap, of 1.22 eV, is probably set by d or f levels. It would then be false for the other transitions, and this spectrum far from the real one.", "Every transition is moved up by 1.22 eV, which makes the least direct gap 1.92 eV, as in HSE06. The band gap in HSE06 is 1.85 eV, and without phonons nothing is absorbed between the two.", "The transition across r²SCAN+U's least direct gap is forbidden or nearly so: its Kane energy 2|p|²/m is under 0.01 eV. No transition at that point up to 3.0 eV higher has a mean Kane energy of 1 eV.", "The polarisations' onsets lie close together: their spread, from where one reaches 1 per μm to where all do, is 0.06 eV.", "Up to 9 eV, the mean ε₂, smoothed by 0.1 eV, has 5 peaks, of which the lowest in energy and the most prominent are 0.55 at 2.1 eV, 6.5 at 3.2 eV, 5.0 at 6.2 eV and 7.2 at 8.6 eV.", "Light of 589 nm lies above the direct gap, so the index there is the real part of a complex one, which we haven't tested and which can change fast with the wavelength. The mean index rises by 0.1644 from 656 to 486 nm, for an Abbe number of 10.0, which doesn't count, since the crystal absorbs at or near those wavelengths.", "Sunlight (AM1.5G) offers 18.3 mA/cm² above the band gap of 1.85 eV, of which a film 500 nm thick on a mirror, with no reflection at its front, absorbs 13.1 by direct transitions. With only the radiative loss of a perfect absorber with that gap, a film's efficiency would be 18.5%. That is as uncertain as the absorption near the edge.", "The shift exceeds the gap that it corrects, so the strength of the absorption near the edge is uncertain. Where that absorption is strong, the index is uncertain too, even at long wavelengths. In a magnet one shift for all transitions is crude, and those within an ion's own shell, which colour many such crystals, are missing.", "The order of its spins splits polarisations that the given structure makes alike, so the spread of the onsets is unsure, and the birefringence may owe something to that order.", "HSE06 can hold up moments and open a false gap in a compound of a 4d or 5d metal that is really a metal, as many ruthenates and molybdates are.", "If this gap lies between the filled and the empty d levels of Co, HSE06 may overstate it, since in pyrite it sets such levels over 1 eV farther apart than GW does (Zhang and Jiang, 2021, Front. Chem. 9, 747972). The onsets would then be too high, and the index too low.", "The remaining notes are on the crystal's structure and ground state.", "The crystal has moments on Tc, which has no U, and in our tests on such compounds the gap in r²SCAN+U was typically a third of HSE06's."]}, "run_times": {"this_property": ["HSE06 single point with band energies (18 atoms, 32 k-points, bands at 3 k-points, spin-polarised): 2.5 min on 32 vCPUs (Intel Xeon).", "r²SCAN+U single point with independent-particle optics, 2 runs (18 atoms, 256 k-points, spin-polarised): 3.4 min (1 k-point for the optics, 68 empty bands) and 87 min (97 empty bands, k·p interpolation between the k-points) on 16 vCPUs.", "Together these used 25 vCPU-hours."]}}